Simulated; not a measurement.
{"formula": "LaAg4Al2", "space_group": "I4/mmm", "property": "relaxed structure and formation energy", "method": {"name": "r²SCAN", "program": "dft", "known_error": "On alloys and other crystals with few anions or none in our tests, it missed measured formation enthalpies by 0.05 eV per atom and volumes by 1.5% on average. Its competing phases and elements may have used any of our builds. Put on one zero, their energies agreed within 0.13 meV per atom in nine of ten, but about one magnetic run in fifty ended in another state."}, "notes": ["A learned potential took the relaxation's first steps, and DFT finished it. No distortion of lower symmetry was looked for, except any that an order of spins or orbitals brings, so the crystal may be unstable against one.", "The hull is built from a list of measured and predicted phases of these elements, in the same method. Most of those were relaxed by a learned potential and then loosely by DFT, which in a few left the potential's cell as it was.", "In our tests the cohesive energies of 22 transition metals missed by 0.4 eV per atom on average, and a compound carries its elements' errors in proportion.", "The states at the Fermi level are averaged over about 0.1 eV.", "The formation energy is relative to double hcp La, fcc Ag and fcc Al.", "Our list of phases has no other structure of this formula, so none was compared."], "values": {"formation_energy_eV_per_atom": -0.264, "energy_above_hull_meV_per_atom": 44, "cohesive_energy_eV_per_atom": 3.49, "band_gap_eV": 0.0, "states_at_fermi_level_per_eV_per_atom": 0.4, "unenhanced_sommerfeld_coefficient_mJ_per_K2_per_mol_of_atoms": 0.94, "density_g_per_cm3": 7.68, "volume_Å3_per_atom": 19.28, "magnetic_order": "none", "dimensions_of_bonding": 3, "is_polar": false, "nearest_neighbours_Å": {"Al–Al": 2.73, "Ag–Ag": 2.76, "La–Ag": 3.02}, "neighbours": {"La": "12 Ag (4 at 3.02 and 8 at 3.36 Å)", "Ag": "4 Ag (2 at 2.76 and 2 at 2.93 Å), 4 Al at 2.89 Å and 3 La (1 at 3.02 and 2 at 3.36 Å)", "Al": "2 Al at 2.73 Å and 8 Ag at 2.89 Å"}, "shortest_distances_of_other_pairs_Å": {"La–Al": 3.77}, "lowest_mixture_of_other_formulas": [{"formula": "LaAg3Al2", "space_group": "Cmmm", "share_of_atoms": 0.857, "formation_energy_eV_per_atom": -0.359, "structure_is_from": "the Materials Project"}, {"formula": "Ag", "share_of_atoms": 0.143}], "energy_above_that_mixture_meV_per_atom": 44}, "structure": {"cell": {"a": 7.028, "c": 5.464}, "sites": [["La", "2a", 0, 0, 0], ["Ag", "8h", 0.3037, 0.3037, 0], ["Al", "4d", 0, 0.5, 0.25]], "relaxed_in": "r²SCAN", "before_relaxation": {"source": "a calculated one from the Alexandria database", "space_group": "I4/mmm", "cell": {"a": 7.091, "c": 5.497}, "sites": [["La", "2a", 0, 0, 0], ["Ag", "8h", 0.3032, 0.3032, 0], ["Al", "4d", 0, 0.5, 0.25]]}}, "notes_on_the_results": {"notes": ["No lower state came from starting with parallel spins."]}, "run_times": {"relaxation_and_ground_state": ["The learned potential PET-MAD, first guess at the structure, which DFT may not use (7 atoms): 10 s on 4 vCPUs (Intel Xeon).", "r²SCAN single point, 5 runs (7 atoms): from 7 s (256 k-points, light settings) to 11 s (9×9×9 k-mesh) on 4 vCPUs (AMD EPYC), summing to 47 s.", "r²SCAN relaxation (7 atoms, 7×7×7 k-mesh, 6 steps): 14 s on 4 vCPUs (AMD EPYC).", "r²SCAN relaxation (7 atoms, 9×9×9 k-mesh, 4 steps): 8 s on 16 vCPUs (AMD EPYC).", "r²SCAN single point with band energies (7 atoms, 7×7×7 k-mesh, bands at 150 k-points): 13 s on 4 vCPUs (AMD EPYC).", "Together these used 7.7 vCPU-minutes."]}}